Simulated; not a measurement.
{"property": "XPS core-level shifts at a defect", "host": "rhombohedral LaAlO₃", "formula": "LaAlO3", "space_group": "R-3c", "defect": "Mg on a site of Al next to a vacancy of O", "symbol": "Mg_Al–v_O(-1)", "charge": -1, "series": ["Core-level shifts of Mg in rhombohedral LaAlO₃", "Core-level shifts of the host's atoms around a guest on a site of Al next to a vacancy of O in rhombohedral LaAlO₃"], "method": "Every value is calculated by DFT, and not measured, in the plane-wave PAW program VASP 6.6.1. The cell has 160 sites, on a lattice from r²SCAN in our DFT code, with one mean-value k-point, a cutoff of 410 eV and the PAW files Al_GW, La, Mg_GW and O. The start is the lowest state of this charge in an earlier search of many sites, shapes and spins, in r²SCAN and HSE06. Its relaxation is in the meta-GGA r²SCAN, as a closed shell. That state's bonds, charges and core levels are used to choose at most three atoms, within 5.5 Å of the defect. On that structure, r²SCAN, the screened hybrid HSE06 and the GGA PBEsol give each one's binding energy as the difference of two total energies (ΔSCF), without and with a whole core hole. Its electron leaves the cell, the valence electrons relax, and the atoms and the other core electrons are held. The hole has no spin, and there is no spin–orbit coupling. Such an energy holds a constant of the PAW file, so only its shift is given, from a reference in the same supercell. Our own code aligns each cell with the perfect one by its far atoms' core levels, and takes out the potential of a charged defect's images, as Kumagai and Oba's point charges (Phys. Rev. B 89, 195205) in the crystal's calculated static permittivity. Bader charges are from critic2, with the smooth valence density summed in the whole density's basins, so they can differ from all-electron ones. The warm-ups start from neutral atoms' density, which in a charged cell draws a harmless warning from VASP's mixer (BRMIX).", "definitions": "A positive shift is to a higher binding energy. It's that between two peaks of one sample, with one Fermi level, in the limit of few defects. A defect that moves the Fermi level also moves all the peaks together, which isn't counted. A charged defect's own potential is counted, with no screening by free carriers or by a nearby defect of the other sign. The initial-state part is from the Kohn–Sham core level in the ground state, and the screening part is the rest, which is negative where the electrons screen the hole better than at the reference. The final state is the one that an SCF with a closed shell reached, and there are no satellites, widths or intensities. Few atoms lie beside a dilute defect, so a shift doesn't show that its peak could be seen. A small v is a vacancy.", "lab_check": "This method missed its lab check, whose mark was a mean miss of 25%. On 36 shifts of a host's atom with one or two known bonds changed, r²SCAN's mean miss was 0.63 eV, or 56% of the measured shifts' mean size (59% in HSE06 and 52% in PBEsol). Of the 34 that were measured at 0.3 eV or more, it gave 33 the right sign and 1 almost no shift, but it gave the smaller shift of Si–H in silicon the wrong sign. All are lines of O, C, Si, Ge or As, so no metal's line was checked, and none was measured at a lone defect in a bulk crystal. They are of the same bond at a surface, at an interface or in a film, where its strain, screening and charge differ. Our shift was too large in 13 of the 14 where our defect was charged (mostly O–H), and too small in 15 of the 22 where it was neutral. On 6 shifts between two forms of a guest, mostly in heavily doped or implanted samples, r²SCAN's mean miss was 2.55 eV (89%), with every sign right. Most of that miss is from two shifts in SiO₂ between forms of opposite charge, which it made about 2.5 times too large.", "known_error": "In our tests in r²SCAN, a cell about twice as large moved 35 shifts at 16 charged defects by a mean 0.02 eV (1.5% of their mean size) and at most 0.08, and 12 shifts at 6 neutral ones by a mean 0.04 eV (6%) and at most 0.15, at a deep defect in silicon. A cutoff of 600 eV with harder PAW files for the light elements moved 20 shifts by a mean 0.01 eV (0.7%). Like atoms' core levels in the perfect cells differ by up to 0.04 eV, and mostly by under 0.01, so a shift of under 0.1 eV means little. Searching 61 defects again, with three times the random moves, found a lower state at 7 of their 183 stable charges (4%).", "notes": ["Any electrons in the empty site are counted in its neighbours' Bader charges, and can be shared out unevenly among like atoms, so only their sum is reliable.", "In our test on one pair of gas molecules, the frozen core of this PAW file for Mg made the Mg 2p shift 13% larger than all-electron ΔSCF's in PySCF.", "In our tests on a few gas molecules, the frozen core of this PAW file for Al put two Al 2p shifts a mean 0.15 eV (12%) off all-electron ΔSCF's in PySCF."], "lines": [{"line": "Mg 2p", "atom": "Mg1", "which": "the defect's own Mg", "neighbours_in_r²SCAN": "5 O at 1.98 to 2.01 Å", "Bader_charge_in_r²SCAN_e": 1.63, "against": "the line of Mg_Al(-1) in the same crystal", "shift_eV": {"r²SCAN": -0.1, "HSE06": -0.12, "PBEsol": -0.06}, "agreement_between_methods": "The three methods don't settle the sign, as at least one is within 0.1 eV of zero. They span 0.06 eV.", "parts_in_r²SCAN_eV": {"initial_state": 0.21, "screening": -0.31}, "alignment_and_images_included_in_r²SCAN_eV": -0.01, "reference_sites_in_r²SCAN": [{"neighbours": "6 O at 2.00 Å", "Bader_charge_e": 1.66}]}, {"line": "O 1s", "atom": "O7", "which": "the O whose bonds the defect changes most, or one of several such, which is on or near a site of its own, 2.0 Å from the nearest part of the defect", "neighbours_in_r²SCAN": "1 Al at 1.85 Å, 1 Mg at 2.01 Å and 4 La at 2.48 to 2.84 Å", "Bader_charge_in_r²SCAN_e": -1.52, "against": "the line of O in the perfect crystal", "shift_eV": {"r²SCAN": -0.48, "HSE06": -0.48, "PBEsol": -0.46}, "agreement_between_methods": "The three methods agree on the sign. They span 0.02 eV, or 4% of their mean size.", "parts_in_r²SCAN_eV": {"initial_state": -0.43, "screening": -0.05}, "alignment_and_images_included_in_r²SCAN_eV": -0.16, "reference_sites_in_r²SCAN": [{"neighbours": "2 Al at 1.90 Å and 4 La at 2.52 to 2.85 Å", "Bader_charge_e": -1.55}]}, {"line": "Al 2p", "atom": "Al2", "which": "the Al whose bonds the defect changes most, or one of several such, which is on or near a site of its own, 1.9 Å from the nearest part of the defect", "neighbours_in_r²SCAN": "5 O at 1.91 Å", "Bader_charge_in_r²SCAN_e": 1.66, "against": "the line of Al in the perfect crystal", "shift_eV": {"r²SCAN": -0.67, "HSE06": -0.66, "PBEsol": -0.55}, "agreement_between_methods": "The three methods agree on the sign. They span 0.12 eV, or 19% of their mean size.", "parts_in_r²SCAN_eV": {"initial_state": -0.11, "screening": -0.56}, "alignment_and_images_included_in_r²SCAN_eV": -0.16, "reference_sites_in_r²SCAN": [{"neighbours": "6 O at 1.90 Å", "Bader_charge_e": 2.52}]}], "structure_in_r²SCAN": {"shape": "One Mg lies on a 6-fold site of Al, with 5 O at 1.98 to 2.01 Å. A 6-fold site of O is empty, 1.87 Å from the Mg.", "largest_force_eV_per_Å": 0.02, "triplet_above_the_closed_shell_at_this_structure_and_k_point_eV": 1.8, "nearest_and_most_shifted_atoms": {"columns": "atom, x, y and z (Å from the defect's middle), Bader charge (e), and initial-state shift (eV; Al 2p, La 3d, Mg 2p and O 1s) from its own site in the perfect crystal, or for one of the defect's own atoms from its reference", "rows": ["Mg1 0.700 0.307 -0.536 +1.63 +0.21", "Al2 -1.946 -1.220 1.615 +1.66 -0.11", "O3 2.034 -0.638 0.590 -1.53 -0.40", "O4 -0.636 1.265 -1.653 -1.53 -0.35", "O5 0.510 -1.316 -1.669 -1.53 -0.39", "O6 0.883 1.938 0.592 -1.53 -0.35", "O7 2.192 0.965 -1.713 -1.52 -0.43", "La8 -1.945 1.862 0.531 +1.98 -0.28", "La9 0.719 0.330 2.700 +2.02 -0.34", "La10 -1.950 -1.213 -1.643 +2.03 -0.39", "O11 -3.365 -0.566 0.521 -1.57 +0.05", "O12 -2.111 0.327 2.722 -1.57 +0.06", "O13 -1.792 -2.769 0.511 -1.58 +0.01", "O14 -0.538 -1.873 2.722 -1.58 +0.02", "La15 0.721 -2.749 0.527 +2.06 -0.41", "La16 0.718 0.325 -3.792 +2.14 -0.06"]}, "references": {"Mg_Al(-1)": "One Mg lies on a 6-fold site of Al, with 6 O at 2.00 Å."}, "primitive_cell_Å": ["-2.6844 1.5498 4.3704", "-2.6844 -1.5498 -4.3704", "0.0000 -3.0997 4.3704"], "supercell_matrix": [[-1, 1, -1], [-1, 1, 3], [3, 1, -1]], "nearest_image_Å": 13.1}, "run_times": ["r²SCAN relaxation in VASP, with core levels and a triplet's single point, 2 runs (159 to 160 atoms): 1,585 to 2,076 s each on 16 vCPUs (AMD EPYC).", "r²SCAN relaxation of the perfect cell in VASP, with core levels (160 atoms): 335 s on 16 vCPUs (Intel Xeon).", "r²SCAN single point in VASP, and its Bader charges in critic2, 3 runs (159 to 160 atoms): 338 to 594 s each on 16 vCPUs (AMD EPYC, Intel Xeon).", "r²SCAN single points without a core hole and with each, in VASP, from a semilocal warm-up, 4 runs (159 to 160 atoms): 584 to 3,067 s each on 16 vCPUs (AMD EPYC, Intel Xeon).", "HSE06 single point without a core hole, in VASP, from a semilocal warm-up, 3 runs (159 to 160 atoms): 1,939 to 2,273 s each on 16 vCPUs (AMD EPYC).", "HSE06 single point with a core hole, in VASP, from a semilocal warm-up, 6 runs (159 to 160 atoms): 1,308 to 2,771 s each on 16 vCPUs (AMD EPYC, Intel Xeon).", "PBEsol single points without a core hole and with each, in VASP, from a semilocal warm-up, 4 runs (159 to 160 atoms): 439 to 733 s each on 16 vCPUs (AMD EPYC, Intel Xeon).", "PBEsol single point without a core hole, in VASP, from a semilocal warm-up (160 atoms): 353 s on 16 vCPUs (AMD EPYC)."]}